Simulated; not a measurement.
{"formula": "C", "space_group": "Fd-3m", "property": "a dopant's or impurity's charge states, levels and formation energy", "of": {"defect": "Te on C's site"}, "series": ["Guests on C's site in C (Fd-3m)", "Te on C's site in different crystals"], "results": {"r²SCAN": {"method": {"name": "r²SCAN supercell at one k-point, searched from several starting structures in PBEsol, corrected for its size, and set against HSE06's band edges, with the energies of the states that are stable or nearly so from a larger supercell of 280 atoms", "program": "VASP 6.6.1 for the supercells and the alignment of the band edges, and our DFT code for the host's permittivities, gap in HSE06 and competing phases, with our own scripts for the search, the relaxations and the size correction", "known_error": "As it's run here, against 16 measured levels of s and p elements on a site (12 in Si or Ge), this method was 0.09 eV off on average, or 7% of the gap (34% at worst), where guessing mid-gap is 31% off. That passed our mark. It gave no value for 2 more. The tests of the method as it's run here weren't blind: the calculation, and our rules for which values count, were refined after results on those cases had been seen, though nothing was fitted to them. Formation energies were checked only for 8 interstitial 3d metals in Si, and were 0.43 eV (16%) from measured ones on average, and mostly too low.", "formation_energies": "They are VASP's, all lowered by 0.05 eV, which is our DFT code's difference from it on single points at a charge of +2, each with its own elements. That is because VASP's PAW files here are lighter."}, "values": {"host_band_gap_in_HSE06_eV": 5.3, "stable_charges": null, "transition_levels": [{"charges": "+2/+1", "above_valence_band_eV": 3.11, "below_conduction_band_eV": 2.19}, {"charges": "+1/0", "above_valence_band_eV": null, "below_conduction_band_eV": null}, {"charges": "0/-1", "above_valence_band_eV": null, "below_conduction_band_eV": null}], "formation_energy_with_fermi_level_at_valence_band_top_eV": {"+2": 13.48, "+1": 16.59, "0": null, "-1": 24.49, "-2": 30.27}, "formation_energy_with_fermi_level_in_mid_gap_eV": 18.78, "growth_for_these_energies": {"favours_the_defect": "most", "chemical_potentials_from_elements_at_0_K_eV": {"Te": 0.0, "C": 0.12}, "in_equilibrium_with": ["elemental Te"]}, "unpaired_electrons": {"+2": 0, "+1": 1, "0": 0, "-1": 1}, "capture_of_a_carrier": {"charge_before": 1, "captures": "hole", "zero_phonon_line_eV": 3.11, "relaxation_energy_eV": 0.55, "mean_phonon_energy_meV": 89, "huang_rhys_factor": 6.2, "classical_barrier_to_nonradiative_capture_eV": 2.99, "emission_peak_if_radiative_eV": 2.56, "emission_width_at_300_K_eV": 0.54}}, "bader_charges": {"method": "Bader's partition of r²SCAN's density in our DFT code, on VASP's structures and spins, in units of e. They are usually much smaller than formal charges.", "by_the_cell's_charge": {"+2": {"guest": 2.12, "atom_that_it_replaces": 0.0, "nearest_neighbours": [{"element": "C", "count": 4, "mean_charge": -0.47, "in_the_perfect_crystal": 0.0}]}, "+1": {"guest": 1.92, "atom_that_it_replaces": 0.0, "nearest_neighbours": [{"element": "C", "count": 4, "mean_charge": -0.44, "in_the_perfect_crystal": 0.0}]}, "−1": {"guest": 2.18, "atom_that_it_replaces": 0.0, "nearest_neighbours": [{"element": "C", "count": 7, "mean_charge": -0.33, "in_the_perfect_crystal": 0.0}]}}}, "second_code": {"method": "Our DFT code repeated the stable states in r²SCAN as single points on VASP's structures and spins, with its own PAW files and its own energies of the elements. It then searched each for a lower electronic state, with the spin free and the atoms held. The structures, the band edges, any change in a larger supercell and any hydrogen-like estimate are taken from the first calculation, so those aren't checked.", "levels_above_valence_band": {"(+2/+1)": {"VASP_eV": 3.11, "dft_eV": 3.13, "difference_as_percent_of_the_gap": 0.4}}, "formation_energy_from_the_elements_in_mid_gap": {"VASP_eV": 18.72, "dft_eV": 18.66, "difference_as_percent": -0.3}, "search_by_charge": {"+2": "It found no state more than 0.05 eV lower.", "+1": "It found no state more than 0.05 eV lower.", "−1": "It found no state more than 0.05 eV lower."}}, "g0w0": {"method": "Our DFT code ran G₀W₀ from r²SCAN, without spin–orbit coupling, on the host's own cell, with a k-mesh of 6×6×6, and on the defect's closed shells, with the supercell's 128 sites and one k-point. A closed shell's quasiparticle gives the level with the atoms held, and our own code corrects that for the cell's size, taking its charge as a point. VASP's energy of the relaxation that follows is added where an electron leaves, and subtracted where one arrives. A level that takes several electrons at once is the mean of its steps. These levels weren't converged in the cell's size or checked against measurements, and a d or f level can depend strongly on the functional from which G₀W₀ starts.", "host's_gap_eV": 5.78, "levels": {"(+2/+1)": {"r²SCAN's_level_as_percent_of_HSE06's_gap": 59, "no_value_in_G₀W₀": "No quasiparticle is mainly that orbital."}}}}, "HSE06": {"method": {"name": "HSE06 supercell at one k-point, with the atoms relaxed from where r²SCAN left them after a search in PBEsol, and corrected for its size, with r²SCAN's changes of energy in a larger supercell of 280 atoms", "program": "Our DFT code, after the semilocal runs in VASP 6.6.1, with our own scripts for the search, the relaxations and the size correction", "known_error": "As it's run here, against 18 measured levels of s and p elements on a site (13 in Si or Ge), this method was 0.08 eV off on average, or 9% of the gap (36% at worst), and mostly too high, where guessing mid-gap is 32% off. That passed our mark. The tests of the method as it's run here weren't blind: the calculation, and our rules for which values count, were refined after results on those cases had been seen, though nothing was fitted to them."}, "values": {"host_band_gap_eV": 5.3, "stable_charges": null, "transition_levels": [{"charges": "+2/+1", "above_valence_band_eV": 3.14, "below_conduction_band_eV": 2.15}, {"charges": "+1/0", "above_valence_band_eV": null, "below_conduction_band_eV": null}, {"charges": "0/-1", "above_valence_band_eV": null, "below_conduction_band_eV": null}], "capture_of_a_carrier": {"charge_before": 1, "captures": "hole", "zero_phonon_line_eV": 3.14, "relaxation_energy_eV": 0.6, "mean_phonon_energy_meV": 96, "huang_rhys_factor": 6.2, "classical_barrier_to_nonradiative_capture_eV": 2.71, "emission_peak_if_radiative_eV": 2.55, "emission_width_at_300_K_eV": 0.58}}}, "DD-RSH-CAM": {"method": {"name": "DD-RSH-CAM supercell at one k-point, with the atoms relaxed from where r²SCAN left them after a search in PBEsol, and corrected for its size, with r²SCAN's changes of energy in a larger supercell of 280 atoms", "program": "Our DFT code, after the semilocal runs in VASP 6.6.1, with our own scripts for the search, the relaxations and the size correction", "known_error": "As it's run here, against 16 measured levels of s and p elements on a site (13 in Si or Ge), this method was 0.10 eV off on average, or 10% of the gap (42% at worst), and mostly too high, where guessing mid-gap is 31% off. That passed our mark. It gave no value for 2 more. The tests of the method as it's run here weren't blind: the calculation, and our rules for which values count, were refined after results on those cases had been seen, though nothing was fitted to them."}, "values": {"host_band_gap_eV": 5.56, "stable_charges": null, "transition_levels": [{"charges": "+2/+1", "above_valence_band_eV": 3.32, "below_conduction_band_eV": 2.23}, {"charges": "+1/0", "above_valence_band_eV": null, "below_conduction_band_eV": null}, {"charges": "0/-1", "above_valence_band_eV": null, "below_conduction_band_eV": null}], "capture_of_a_carrier": {"charge_before": 1, "captures": "hole", "zero_phonon_line_eV": 3.32, "relaxation_energy_eV": 0.57, "mean_phonon_energy_meV": 95, "huang_rhys_factor": 6.0, "classical_barrier_to_nonradiative_capture_eV": 3.29, "emission_peak_if_radiative_eV": 2.75, "emission_width_at_300_K_eV": 0.56}}}}, "agreement": "This defect has no settled list of stable charges in r²SCAN, HSE06 or DD-RSH-CAM, so the functionals aren't compared on those, or on whether it has donor or acceptor levels. The one level that can be compared is (+2/+1): r²SCAN, HSE06 and DD-RSH-CAM put it 59%, 59% and 60% of the way up their gaps, and differ by 1% of the gap. Levels that aren't settled in r²SCAN, HSE06 and DD-RSH-CAM are left out of this comparison, and may differ more. These results aren't independent: the hybrids start from r²SCAN's structures and spins, or from each other's, and try no other charge, and r²SCAN takes HSE06's band edges.", "formation_energy_from_the_elements_in_mid_gap": {"about": "The guest comes from its element at 0 K, and any atom that it replaces returns to its own, so no compound limits their chemical potentials. The Fermi level is in the middle of HSE06's gap, and each method has its own lowest charge there. The elements have r²SCAN's structures and magnetic orders in each method, but for weak moments and moves worth under 0.05 eV, and any change that r²SCAN found in a larger supercell is added in each. Unless it's noted otherwise, the r²SCAN and rev-vdW-DF2 values are VASP's, shifted by our DFT code's difference from it on single points in r²SCAN. The HSE06 value comes from the same code and supercells as its levels, with no dispersion forces. The rev-vdW-DF2 value comes from single points in VASP on r²SCAN's structures and spins, at each charge within 0.5 eV of the lowest in r²SCAN. HSE06's and rev-vdW-DF2's formation energies haven't been checked against measurements.", "r²SCAN": {"program": "VASP, shifted towards our DFT code", "charge": 2, "energy_eV": 18.66}, "HSE06": {"no_value": "It isn't settled in this method."}, "rev-vdW-DF2": {"program": "VASP, shifted towards our DFT code", "charge": 2, "energy_eV": 18.74}, "agreement": {"on_the_sign": "they agree", "spread_eV": 0.08, "spread_as_percent_of_the_mean_size": 0}}, "explaining_quantities": {"about": "These are for the first supercell, and the charges that came out stable, except those whose energy is only an estimate. Each functional relaxes from the last one's structure, and stops once it's predicted to gain under 8 meV more (16 in r²SCAN, after its first step), so distances may be a few hundredths of an Å off its own minimum, or still the last one's. One k-point can split bonds that should be equal, by as much as 6% for a soft centre in a narrow gap, and so a splitting of that size doesn't show a real distortion. A guest's move off its site may be false too. Orbitals are Kohn–Sham ones at the supercell's one k-point, which misses the band edges, and count from that functional's own valence-band top with no correction for the cell's charge, so they aren't transition levels. The nearest atoms needn't all be bonded.", "host_band_edges_on_r²SCAN's_structure_with_the_mean_potentials_aligned": {"r²SCAN": {"valence_band_top_eV": 0.0, "conduction_band_bottom_eV": 4.33}, "HSE06": {"valence_band_top_eV": -0.6, "conduction_band_bottom_eV": 4.7}}, "host_static_permittivity_in_r²SCAN_principal_values": [5.8, 5.8, 5.8], "r²SCAN": {"moments_and_shares": "within VASP's atomic spheres", "nearest_atoms_of_the_replaced_atom_Å": {"C": [1.54, 1.54, 1.54, 1.54]}, "by_charge": {"+2": {"is_settled": false, "nearest_atoms_Å": {"C": [1.87, 1.86, 1.87, 1.87]}, "guest_off_its_site_Å": 0.01, "largest_move_of_a_host_atom_Å": 0.33, "the_cell's_moment_μB": 0, "highest_filled_orbital": {"eV": -0.43, "percent_on_the_guest": 1}, "lowest_empty_orbital": {"eV": 3.93, "percent_on_the_guest": 32}}, "+1": {"is_settled": false, "nearest_atoms_Å": {"C": [1.89, 1.89, 1.89, 1.91]}, "guest_off_its_site_Å": 0.14, "largest_move_of_a_host_atom_Å": 0.42, "the_cell's_moment_μB": 1, "moment_on_the_guest_μB": 0.17, "highest_filled_orbital": {"eV": 3.17, "percent_on_the_guest": 32}, "lowest_empty_orbital": {"eV": 4.1, "percent_on_the_guest": 28}}, "-1": {"is_settled": false, "nearest_atoms_Å": {"C": [1.98, 2.0, 2.02, 2.02, 2.15, 2.15, 2.28]}, "guest_off_its_site_Å": 0.57, "largest_move_of_a_host_atom_Å": 1.43, "the_cell's_moment_μB": 1, "moment_on_the_guest_μB": 0.01, "highest_filled_orbital": {"eV": 2.7, "percent_on_the_guest": 5}, "lowest_empty_orbital": {"eV": 4.48, "percent_on_the_guest": 8}}}}, "HSE06": {"moments_and_shares": "Hirshfeld's and Voronoi's, in our DFT code", "nearest_atoms_of_the_replaced_atom_Å": {"C": [1.54, 1.54, 1.54, 1.54]}, "by_charge": {"+2": {"is_settled": false, "no_atom_moved_in_this_functional": true, "nearest_atoms_Å": {"C": [1.87, 1.86, 1.87, 1.87]}, "guest_off_its_site_Å": 0.01, "largest_move_of_a_host_atom_Å": 0.33, "the_cell's_moment_μB": 0, "highest_filled_orbital": {"eV": -0.46, "percent_on_the_guest": 0}, "lowest_empty_orbital": {"eV": 4.84, "percent_on_the_guest": 17}}, "+1": {"is_settled": false, "nearest_atoms_Å": {"C": [1.89, 1.9, 1.9, 1.91]}, "guest_off_its_site_Å": 0.13, "largest_move_of_a_host_atom_Å": 0.43, "the_cell's_moment_μB": 1, "moment_on_the_guest_μB": 0.24, "highest_filled_orbital": {"eV": 3.43, "percent_on_the_guest": 21}, "lowest_empty_orbital": {"eV": 4.92, "percent_on_the_guest": 16}}, "0": {"is_settled": false, "nearest_atoms_Å": {"C": [1.91, 1.93, 1.93, 1.93]}, "guest_off_its_site_Å": 0.23, "largest_move_of_a_host_atom_Å": 0.51, "the_cell's_moment_μB": 0, "highest_filled_orbital": {"eV": 3.85, "percent_on_the_guest": 18}, "lowest_empty_orbital": {"eV": 5.38, "percent_on_the_guest": 13}}, "-1": {"is_settled": false, "nearest_atoms_Å": {"C": [1.98, 2.0, 2.02, 2.02, 2.16, 2.16, 2.29]}, "guest_off_its_site_Å": 0.57, "largest_move_of_a_host_atom_Å": 1.43, "the_cell's_moment_μB": 1, "moment_on_the_guest_μB": 0.03, "highest_filled_orbital": {"eV": 2.93, "percent_on_the_guest": 3}, "lowest_empty_orbital": {"eV": 5.35, "percent_on_the_guest": 4}}}}, "DD-RSH-CAM": {"moments_and_shares": "Hirshfeld's and Voronoi's, in our DFT code", "nearest_atoms_of_the_replaced_atom_Å": {"C": [1.54, 1.54, 1.54, 1.54]}, "by_charge": {"+2": {"is_settled": false, "no_atom_moved_in_this_functional": true, "nearest_atoms_Å": {"C": [1.87, 1.86, 1.87, 1.87]}, "guest_off_its_site_Å": 0.01, "largest_move_of_a_host_atom_Å": 0.33, "the_cell's_moment_μB": 0, "highest_filled_orbital": {"eV": -0.47, "percent_on_the_guest": 0}, "lowest_empty_orbital": {"eV": 5.17, "percent_on_the_guest": 16}}, "+1": {"is_settled": false, "nearest_atoms_Å": {"C": [1.89, 1.89, 1.9, 1.91]}, "guest_off_its_site_Å": 0.13, "largest_move_of_a_host_atom_Å": 0.42, "the_cell's_moment_μB": 1, "moment_on_the_guest_μB": 0.23, "highest_filled_orbital": {"eV": 3.45, "percent_on_the_guest": 21}, "lowest_empty_orbital": {"eV": 5.26, "percent_on_the_guest": 16}}, "0": {"is_settled": false, "nearest_atoms_Å": {"C": [1.91, 1.92, 1.93, 1.93]}, "guest_off_its_site_Å": 0.22, "largest_move_of_a_host_atom_Å": 0.5, "the_cell's_moment_μB": 0, "highest_filled_orbital": {"eV": 3.86, "percent_on_the_guest": 18}, "lowest_empty_orbital": {"eV": 5.68, "percent_on_the_guest": 12}}, "-1": {"is_settled": false, "nearest_atoms_Å": {"C": [1.98, 2.0, 2.02, 2.02, 2.16, 2.16, 2.28]}, "guest_off_its_site_Å": 0.58, "largest_move_of_a_host_atom_Å": 1.44, "the_cell's_moment_μB": 1, "moment_on_the_guest_μB": 0.03, "highest_filled_orbital": {"eV": 2.88, "percent_on_the_guest": 3}, "lowest_empty_orbital": {"eV": 5.67, "percent_on_the_guest": 4}}}}}, "structure": {"host": {"relaxed_in": "r²SCAN", "relaxed_by": "our DFT code", "origin_choice": 2, "cell": {"a": 3.56}, "sites": [["C", "8a", 0.125, 0.125, 0.125]], "starting_structure": "a measured one from the Crystallography Open Database"}, "defect_in_r²SCAN": {"supercell_vectors_Å": [[7.119, -7.119, 0.0], [7.119, 0.0, 7.119], [0.0, -7.119, 7.119]], "the_16_nearest_atoms_from_the_guest_by_charge_Å": {"+2, not settled": [["C", -1.08, 1.07, 1.07], ["C", -1.08, -1.07, -1.07], ["C", 1.07, -1.08, 1.08], ["C", 1.07, 1.08, -1.08], ["C", 1.83, -0.01, 1.84], ["C", 1.83, -1.84, 0.01], ["C", 1.83, 1.84, -0.01], ["C", 1.83, 0.01, -1.84], ["C", -0.02, -1.84, -1.84], ["C", -0.02, 1.84, 1.84], ["C", 0.0, -1.84, 1.84], ["C", 0.0, 1.84, -1.84], ["C", -1.85, -0.01, -1.84], ["C", -1.85, -1.84, -0.01], ["C", -1.85, 1.84, 0.01], ["C", -1.85, 0.01, 1.84]], "+1, not settled": [["C", -0.95, -1.1, -1.2], ["C", -0.96, 1.2, 1.1], ["C", 1.21, -1.03, 1.03], ["C", 1.16, 1.07, -1.07], ["C", -1.71, 0.08, 1.81], ["C", -1.71, -1.81, -0.08], ["C", 0.14, -1.79, 1.79], ["C", -1.71, 0.0, -1.89], ["C", -1.71, 1.89, 0.0], ["C", 0.13, 1.86, -1.86], ["C", 0.11, -1.82, -1.9], ["C", 0.11, 1.9, 1.82], ["C", 1.96, 0.02, 1.8], ["C", 1.96, -1.8, -0.02], ["C", 1.94, 1.86, -0.05], ["C", 1.94, 0.04, -1.86]], "-1, not settled": [["C", 1.32, -0.67, 1.32], ["C", -1.3, 0.79, -1.3], ["C", -0.69, 1.36, 1.33], ["C", 1.33, 1.36, -0.69], ["C", 0.4, -1.46, -1.53], ["C", -1.53, -1.46, 0.4], ["C", -1.57, -0.47, -1.58], ["C", 0.33, -1.47, 2.14], ["C", 2.15, -1.47, 0.33], ["C", -1.5, 0.38, 2.15], ["C", 2.15, 0.38, -1.51], ["C", -0.59, -2.34, 1.24], ["C", 1.24, -2.35, -0.59], ["C", -1.5, 2.24, 0.39], ["C", 0.39, 2.24, -1.5], ["C", -2.38, -0.54, 1.24]]}}}, "notes": {"on all the methods": ["Charges from +2 to −2 were calculated, in a supercell of 128 atoms whose images lie 10.1 Å apart. There, at one mean-value k-point, away from Γ, VASP relaxed 46 defect structures with PBEsol, and then, with r²SCAN, the best at each charge that the defect held. A relaxation stops, often at its first step in the second functional, once it is predicted to gain under 4 meV more in the first or 8 meV in the second (16 after its first step), and that gain is counted. One that runs out of steps may have up to 50 meV left. The size correction (after Kumagai and Oba) uses a static permittivity of 5.8. Of the structures in PBEsol, 24 began from random distortions, at charges of +2, +1, 0 and −1. Where PBEsol left other forms near the best there, the lowest few were relaxed in r²SCAN too. Last, one in PBEsol began from the best structure of a nearby charge. That stage, with its finds carried to nearby charges, lowered the first supercell's own state by 1.35 eV at −1 and 2.38 eV at −2.", "At a charge of −1 the larger supercell changed the energy by far more than is usual, so the two cells may have relaxed to different structures, and the energies and levels there are less sure.", "Only the nearest neighbours are listed, so longer bonds may be left out.", "Every value leaves out spin–orbit coupling, which in r²SCAN hardly changes the host's gap.", "The host was relaxed with its symmetry kept. On a coarser k-mesh that both codes took, VASP's gap with the supercell's PAW files differs from our DFT code's in HSE06 by −0.018 eV (−0.3%), and in DD-RSH-CAM by −0.009 eV (−0.2%).", "DD-RSH-CAM's share of exact exchange comes from the electronic permittivity in r²SCAN, and wasn't made self-consistent. Fitted to the screening in the random-phase approximation on r²SCAN's bands, its inverse range is 1.68 Å⁻¹.", "The search can still miss a lower structure. In 91 settled defects of a random sample, twelve further random starting structures at each charge that they held lowered the least energy at some Fermi level by over 0.1 eV in 11, in r²SCAN's first supercell. The median of those falls was 0.4 eV (17% of the gap), and the largest 1.9 eV. Counting unstable charges too, 27 of 424 states fell by over 0.1 eV. This record's values include no such further random structures.", "To scale any error here, 0.1 eV is 1.9% of this crystal's gap in HSE06. The tests and other runs of ours that the methods' notes cite mostly used earlier builds of the programs."], "on r²SCAN": ["Aligned by the mean electrostatic potential, HSE06's valence-band top lies 0.60 eV below r²SCAN's, and its conduction-band bottom 0.38 eV above r²SCAN's, whose gap is 4.33 eV with the supercell's settings. Unless it is said below, a deep level stays put while those edges move, so its depth changes by that edge's shift.", "With r²SCAN, VASP also relaxed the states that are stable or nearly so in a larger supercell, of 280 atoms whose images lie 12.8 Å apart, and corrected them likewise. That changed their energies by −0.33 eV at +2, −0.37 eV at +1, −0.44 eV at 0 and −0.53 eV at −1. The results include those changes, while the structures and the relaxation that follows a capture are the first cell's. Any other charge takes the change of the nearest one that was repeated. Counting from the valence-band top, the first cell alone gave (+2/+1) at 3.15 eV; (+1/−1) at 4.03 eV. Not all of that is settled. A still larger cell might move the formation energy by up to as much again, either way.", "At a charge of +2, it has 4 C at 1.87 Å, where C had 4 C at 1.54 Å. At a charge of +1, with one unpaired electron and 70% of the atoms' spin on one Te and two C, it has 4 C at 1.89 Å, where C had 4 C at 1.54 Å. At a charge of −1, with one unpaired electron and 60% of the atoms' spin on one C, it has 7 C at 1.98 to 2.28 Å, where C had 4 C at 1.54 Å, and lies 0.6 Å off the site, and one C atom has moved 1.4 Å away from the defect's site.", "At a charge of +1 the defect can capture a hole from the valence-band top, which frees 3.11 eV. The atoms then move, by 1.7 amu^½ Å in mass-weighted distance, and give 0.55 eV to phonons, so the emission peaks at 2.56 eV. By the forces that set off that motion, the phonons' mean energy is 89 meV, and so the Huang–Rhys factor is 6.2. That makes the band 0.52 eV wide at half its height in the cold, and 0.54 eV at 300 K. The two states' parabolas cross 3.0 eV up, which is the classical barrier to capture without light. Any error in HSE06's gap passes into these energies. Stiff modes rule the phonons' mean energy, so the Huang–Rhys factor is a lower bound. In our tests of an earlier version of this method in GaN, emission peaks were 0.15 to 0.9 eV too low, or 4 to 26% of its gap.", "The closed shell at a charge of 0 came out unstable beside a stable open one, from whose structure it may not have been started. So a lower form or spin of it may have been missed, and its energy and levels aren't settled.", "These numbers aren't settled, and are only for information. The charges that came out stable are +2, +1 and −1. With the Fermi level at the valence-band top, the formation energy came out at 20.65 eV at a charge of 0. Counted from the valence-band top, the runs put the level (+1/−1) at 3.95 eV.", "The supercell's shape and volume were held, and the strain around this Te reaches its images, so the formation energies may be too high or too low.", "The size correction reaches 2.2 eV in the first supercell, so the energy at a charge of +2 is less sure. Its structure at a charge of 0 isn't described here, and may differ by bonds that are broken or made. HSE06 often makes so wide a gap too narrow, by a few tenths of an eV or, in the widest, by over 2 eV, so levels may lie further from one edge or both than is given, and one just inside the true gap may be missed. The edges' error also passes into the formation energies of charged states, and of those with a shallow or localised carrier.", "The chemical potentials rest on energies at 0 K in r²SCAN, by our DFT code, of the elements, the host and any competing phases, each relaxed within its symmetry and searched for lower magnetic states in small cells. Those phases were picked from lists of known and predicted crystals by earlier calculations and learned potentials' estimates, so one may have been missed. Unmeasured cells that seem to be only the host with a little of the guest weren't counted.", "Carbon's chemical potential is diamond's own, counted from graphite."], "on HSE06": ["Our DFT code then relaxed the perfect cell and six of the defect's structures in HSE06, on the same lattice. The perfect cell's atoms hardly moved. The valence-band top is the perfect cell's highest level, moved by HSE06's step from its k-point to the true top, and the gap of 5.3 eV is HSE06's by our DFT code.", "The study in r²SCAN has these doubts. The closed shell at a charge of 0 came out unstable beside a stable open one, from whose structure it may not have been started. So a lower form or spin of it may have been missed, and its energy and levels aren't settled. The hybrid started only from its structures, so a level beside a charge of 0 isn't settled here either.", "At each structure's end our DFT code searched for a lower electronic state, with the net spin free. The atoms were held in that search, so it can miss a state that is lower only once they have moved. For the states that count it found none more than 0.03 eV lower.", "With r²SCAN, VASP also relaxed the states that are stable or nearly so in a larger supercell, of 280 atoms whose images lie 12.8 Å apart, and corrected them likewise. That changed their energies by −0.33 eV at +2, −0.37 eV at +1, −0.44 eV at 0 and −0.53 eV at −1. HSE06 wasn't run in that cell, and its energies at those charges are given the same changes. Any other charge takes the change of the nearest one that was repeated.", "As the Fermi level rises through the gap, the defect's charge seems to go from +2 to +1, then 0, then −1. (+2/+1) lies 3.14 eV above the valence-band top and 2.15 eV below the conduction-band bottom. (+1/0) isn't settled, and came out 4.02 eV above the valence-band top and 1.27 eV below the conduction-band bottom. (0/−1) isn't settled, and came out 4.08 eV above the valence-band top and 1.22 eV below the conduction-band bottom.", "Counting from the valence-band top, the study from r²SCAN's energies, in the same gap, has (+2/+1) at 3.11 eV; (+1/−1) at 3.95 eV. Not all of that study's levels are settled.", "At a charge of +2, it has 4 C at 1.87 Å, where C had 4 C at 1.54 Å. At a charge of +1, with one unpaired electron and 54% of the atoms' spin on one Te and two C, it has 4 C at 1.90 Å, where C had 4 C at 1.54 Å. At a charge of 0, it has 4 C at 1.92 Å, where C had 4 C at 1.54 Å. At a charge of −1, with one unpaired electron and 45% of the atoms' spin on one C, it has 7 C at 1.98 to 2.29 Å, where C had 4 C at 1.54 Å, and lies 0.6 Å off the site, and one C atom has moved 1.4 Å away from the defect's site.", "The defect's own relaxation in HSE06 gained 0.00 eV at +2, 0.01 eV at +1, 0.01 eV at 0, 0.02 eV at −1 and 0.02 eV at −2.", "At a charge of +1 the defect can capture a hole from the valence-band top, which frees 3.14 eV. The atoms then move, by 1.7 amu^½ Å in mass-weighted distance, and give 0.60 eV to phonons, so the emission peaks at 2.55 eV. By the forces that set off that motion, the phonons' mean energy is 96 meV, and so the Huang–Rhys factor is 6.2. That makes the band 0.56 eV wide at half its height in the cold, and 0.58 eV at 300 K. The two states' parabolas cross 2.7 eV up, which is the classical barrier to capture without light. Any error in HSE06's gap passes into these energies. Stiff modes rule the phonons' mean energy, so the Huang–Rhys factor is a lower bound. This hybrid's light, as it's calculated here, wasn't checked against measurement.", "HSE06 often makes so wide a gap too narrow, by a few tenths of an eV or, in the widest, by over 2 eV, so levels may lie further from one edge or both than is given, and one just inside the true gap may be missed."], "on DD-RSH-CAM": ["Our DFT code then relaxed the perfect cell and six of the defect's structures in DD-RSH-CAM, on the same lattice. The perfect cell's atoms hardly moved. The valence-band top is the perfect cell's highest level, moved by DD-RSH-CAM's step from its k-point to the true top, and the gap of 5.6 eV is DD-RSH-CAM's by our DFT code. DD-RSH-CAM's share of exact exchange falls from 100% at short range to 17% at long range, which is the inverse of the crystal's electronic permittivity, and is half way between at 0.3 Å.", "The study in r²SCAN has these doubts. The closed shell at a charge of 0 came out unstable beside a stable open one, from whose structure it may not have been started. So a lower form or spin of it may have been missed, and its energy and levels aren't settled. The hybrid started only from its structures, so a level beside a charge of 0 isn't settled here either.", "At each structure's end our DFT code searched for a lower electronic state, with the net spin free. The atoms were held in that search, so it can miss a state that is lower only once they have moved. For the states that count it found none more than 0.03 eV lower.", "With r²SCAN, VASP also relaxed the states that are stable or nearly so in a larger supercell, of 280 atoms whose images lie 12.8 Å apart, and corrected them likewise. That changed their energies by −0.33 eV at +2, −0.37 eV at +1, −0.44 eV at 0 and −0.53 eV at −1. DD-RSH-CAM wasn't run in that cell, and its energies at those charges are given the same changes. Any other charge takes the change of the nearest one that was repeated.", "As the Fermi level rises through the gap, the defect's charge seems to go from +2 to +1, then 0, then −1. (+2/+1) lies 3.32 eV above the valence-band top and 2.23 eV below the conduction-band bottom. (+1/0) isn't settled, and came out 4.19 eV above the valence-band top and 1.37 eV below the conduction-band bottom. (0/−1) isn't settled, and came out 4.21 eV above the valence-band top and 1.35 eV below the conduction-band bottom.", "Counting from the valence-band top, the study from r²SCAN's energies, in HSE06's gap of 5.3 eV, has (+2/+1) at 3.11 eV; (+1/−1) at 3.95 eV. That puts (+2/+1) 2.19 eV and (+1/−1) 1.35 eV below HSE06's conduction-band bottom. Not all of that study's levels are settled.", "At a charge of +2, it has 4 C at 1.87 Å, where C had 4 C at 1.54 Å. At a charge of +1, with one unpaired electron and 52% of the atoms' spin on one Te and two C, it has 4 C at 1.90 Å, where C had 4 C at 1.54 Å. At a charge of 0, it has 4 C at 1.92 Å, where C had 4 C at 1.54 Å. At a charge of −1, with one unpaired electron and 45% of the atoms' spin on one C, it has 7 C at 1.98 to 2.28 Å, where C had 4 C at 1.54 Å, and lies 0.6 Å off the site, and one C atom has moved 1.4 Å away from the defect's site.", "The defect's own relaxation in DD-RSH-CAM gained 0.00 eV at +2, 0.01 eV at +1, 0.01 eV at 0, 0.02 eV at −1 and 0.02 eV at −2.", "At a charge of +1 the defect can capture a hole from the valence-band top, which frees 3.32 eV. The atoms then move, by 1.7 amu^½ Å in mass-weighted distance, and give 0.57 eV to phonons, so the emission peaks at 2.75 eV. By the forces that set off that motion, the phonons' mean energy is 95 meV, and so the Huang–Rhys factor is 6.0. That makes the band 0.55 eV wide at half its height in the cold, and 0.56 eV at 300 K. The two states' parabolas cross 3.3 eV up, which is the classical barrier to capture without light. Any error in DD-RSH-CAM's gap passes into these energies. Stiff modes rule the phonons' mean energy, so the Huang–Rhys factor is a lower bound. This hybrid's light, as it's calculated here, wasn't checked against measurement."]}, "run_times": ["HSE06 single point, with a search for lower states, in our DFT code (128 atoms): 159 s on 8 vCPUs (AMD EPYC).", "HSE06 relaxation, with a search for lower states, in our DFT code (128 atoms): 114 s on 8 vCPUs (AMD EPYC).", "HSE06 band edges of the host in our DFT code (2 atoms): 4 s on 16 vCPUs (AMD EPYC).", "HSE06 relaxation, with a search for lower states, in our DFT code, 6 runs (128 atoms): 12 to 27 s each on one H200.", "DD-RSH-CAM single point, with a search for lower states, in our DFT code (128 atoms): 202 s on 8 vCPUs (AMD EPYC).", "DD-RSH-CAM relaxation, with a search for lower states, in our DFT code (128 atoms): 118 s on 8 vCPUs (AMD EPYC).", "DD-RSH-CAM band edges of the host in our DFT code (2 atoms): 6 s on 16 vCPUs (AMD EPYC).", "DD-RSH-CAM relaxation, with a search for lower states, in our DFT code, 6 runs (128 atoms): 16 to 37 s each on one H200.", "HSE06 single point, with a search for lower states, in our DFT code (128 atoms): 9 s on one H200.", "DD-RSH-CAM single point, with a search for lower states, in our DFT code (128 atoms): 10 s on one H200.", "HSE06 single point of a reference in our DFT code, 2 runs (3 to 4 atoms): 16 to 32 s each on 8 vCPUs (AMD EPYC).", "r²SCAN single point, with a search for lower states, in our DFT code, 4 runs (128 atoms): 28 to 86 s each on 8 vCPUs (AMD EPYC, Intel Xeon).", "r²SCAN single point of a reference in our DFT code, 2 runs (3 to 4 atoms): 4 to 6 s each on 8 vCPUs (AMD EPYC).", "G₀W₀ of the host in our DFT code (2 atoms): 8 s on 16 vCPUs (AMD EPYC).", "G₀W₀ of a doped supercell in our DFT code, 2 runs (128 atoms): 91 to 229 s each on 16 vCPUs (AMD EPYC, Intel Xeon)."]}